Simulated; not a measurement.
{"formula": "InO", "space_group": "I4/mmm", "property": "lattice thermal conductivity", "of": {"temperature_K": 300}, "method": {"name": "the phonons' Boltzmann equation with three-phonon, four-phonon and isotope scattering, and wave-like tunnelling between branches, on forces from r²SCAN", "program": "The DFT code, phono3py 4.13 and FourPhonon 1.3, with our own scripts for the force constants", "known_error": "In our test of r²SCAN near 300 K on 44 crystals that are bonded in three dimensions, it lay typically 13% above single crystals' measured values and 50% above polycrystals', and one in ten was off by a factor of 2."}, "notes": ["The conductivity is a mean over directions, for the perfect lattice as it is at 0 K, whether or not that survives to this temperature.", "The force constants were fitted to the forces in 96 randomly displaced supercells, with Born charges found by perturbation theory with r²SCAN.", "The strongest bonds set the cubic forces' share, which says little of a loosely held atom.", "The carriers' medians are weighted by the heat that each mode carries, and that of the free path needn't be the product of the other two. These medians follow whichever modes still carry the heat, so more scattering can raise them.", "Branches are counted from the lowest at each wavevector.", "The phonons' mesh has 4,046 wavevectors, and a listed mode's share of the heat is that of all its equivalent wavevectors together. The modes nearest Γ also stand for the longer waves that the mesh misses, so their shares, and those of the lowest frequencies, depend on the mesh.", "Tunnelling between branches is in the conductivity, and is left out of the shares of the heat and of the medians.", "The grains' walls are taken to scatter every phonon. The values by axis within one grain have the bulk crystal's tunnelling.", "Wavevectors q are in the reciprocal axes of the conventional cell.", "The remaining notes are on the crystal's structure and ground state.", "The gap of an oxide of Zn, Cd, In or tetravalent Sn in r²SCAN is often half the real one."], "values": {"conductivity_W_per_m_K": 24, "conductivity_by_axis_W_per_m_K": {"a": 25, "b": 25, "c": 20}, "isotopically_pure_conductivity_W_per_m_K": 24, "conductivity_in_100_nm_grains_W_per_m_K": 12, "conductivity_by_axis_within_one_100_nm_grain_W_per_m_K": {"a": 13, "b": 13, "c": 8.3}, "frequency_below_which_heat_is_carried_in_100_nm_grains_cm-1": {"50%": 73, "90%": 350}, "percent_of_heat_by_the_lowest_three_branches_in_100_nm_grains": 75, "lattice_thermal_diffusivity_mm2_per_s": 12, "isochoric_heat_capacity_MJ_per_m3_K": 1.9, "heat_carriers": {"median_free_path_nm": 120, "median_speed_km_per_s": 2.7, "median_lifetime_ps": 42, "percent_of_heat_capacity_that_carries_half_the_heat": 2.1}, "frequency_below_which_heat_is_carried_cm-1": {"50%": 51, "90%": 153}, "percent_of_heat_by_frequency_cm-1": {"0 to 50": 48, "50 to 100": 35, "100 to 150": 6, "150 to 200": 3, "200 to 250": 1, "250 to 300": 0, "300 to 350": 1, "over 350": 5}, "percent_of_heat_by_branch": {"1": 36, "2": 35, "3": 17, "4": 4, "5": 1, "6": 1, "7 to 12": 6}, "modes_that_carry_the_most_heat": [{"branch": 2, "at": "q = (1/17, 0, 1/7)", "equivalent_wavevectors": 8, "frequency_cm-1": 21, "speed_km_per_s": 3.3, "lifetime_ps": 260, "percent_of_heat": 2.3}, {"branch": 1, "at": "q = (1/17, 0, 0)", "equivalent_wavevectors": 4, "frequency_cm-1": 10, "speed_km_per_s": 1.9, "lifetime_ps": 1300, "percent_of_heat": 2.2}, {"branch": 3, "at": "q = (1/17, 0, 1/7)", "equivalent_wavevectors": 8, "frequency_cm-1": 33, "speed_km_per_s": 4.7, "lifetime_ps": 120, "percent_of_heat": 2.1}, {"branch": 2, "at": "q = (1/17, 0, 0)", "equivalent_wavevectors": 4, "frequency_cm-1": 18, "speed_km_per_s": 3.6, "lifetime_ps": 320, "percent_of_heat": 2.0}, {"branch": 2, "at": "q = (1/17, 1/17, 1/7)", "equivalent_wavevectors": 8, "frequency_cm-1": 26, "speed_km_per_s": 3.4, "lifetime_ps": 220, "percent_of_heat": 1.8}, {"branch": 3, "at": "q = (0, 0, 1/7)", "equivalent_wavevectors": 2, "frequency_cm-1": 27, "speed_km_per_s": 5.4, "lifetime_ps": 260, "percent_of_heat": 1.7}, {"branch": 1, "at": "q = (2/17, 1/17, 1/7)", "equivalent_wavevectors": 16, "frequency_cm-1": 23, "speed_km_per_s": 3.3, "lifetime_ps": 120, "percent_of_heat": 1.6}, {"branch": 2, "at": "q = (2/17, 1/17, 1/7)", "equivalent_wavevectors": 16, "frequency_cm-1": 32, "speed_km_per_s": 3.3, "lifetime_ps": 100, "percent_of_heat": 1.3}], "heat_capacity_weighted_anharmonic_linewidth_percent_of_frequency": 1.9, "cubic_forces_at_classical_thermal_displacements_percent_of_harmonic": 18, "four_phonon_percent_of_heat_carrying_phonons_scattering": 6, "tunnelling_percent_of_conductivity": 1}, "structure": {"cell": {"a": 3.914, "c": 9.507}, "sites": [["In", "4e", 0, 0, 0.1458], ["O", "4d", 0, 0.5, 0.25]], "relaxed_in": "r²SCAN", "starting_structure": "a calculated one from the Alexandria database"}, "ground_state": {"method": "r²SCAN", "program": "dft", "energy_above_hull_meV_per_atom": 0, "magnetic_order": "none"}, "notes_on_the_results": {"notes": ["The conductivity would be 7% higher without four-phonon scattering, and 4% lower in the relaxation-time approximation.", "Our own correction for the longest sound waves, which phono3py's mesh samples poorly, gives 8% of the conductivity.", "By the fitted force constants, the lowest optical mode at Γ is 136 cm⁻¹, moving the atoms mostly perpendicular to c, with 99% of its kinetic energy on In; and the lowest mode of the waves that double the cell, at the zone-boundary point q = (0, 0, 1), is 46 cm⁻¹, moving the atoms mostly perpendicular to c, with 89% of its kinetic energy on In and 11% on O.", "A separate calculation of its harmonic spectrum, by frozen waves, found no imaginary mode at its own wavevectors."]}, "run_times": {"this_property": ["Drawing of randomly displaced supercells: 3 s on 4 vCPUs (AMD EPYC).", "r²SCAN single point, 84 runs: from 8 s (16 atoms, 18 k-points) to 28 s (32 atoms, 15 k-points) on 4 vCPUs (AMD EPYC), summing to 22 min.", "r²SCAN single point, 16 runs (32 atoms): from 9 s to 15 s (both of those: 18 k-points) on 16 vCPUs (AMD EPYC), summing to 3.2 min.", "r²SCAN DFPT permittivity and Born charges with their ground state (4 atoms, 288 k-points, further k-points of its own for the field's response): 25 s on 4 vCPUs (AMD EPYC).", "phono3py and FourPhonon, phonon Boltzmann transport with three-phonon scattering and randomly sampled four-phonon processes, after a fit of force constants to given forces (4 atoms, 4,046 three-phonon q-points): 3.0 min on 16 vCPUs (AMD EPYC).", "Together these used 3.1 vCPU-hours."]}}